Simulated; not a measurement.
{"formula": "ZnSb2O4", "space_group": "P4_2/mbc", "property": "Seebeck coefficient against doping and temperature", "of": {"carriers": "holes"}, "method": {"name": "Boltzmann equation at a constant relaxation time, on HSE06's bands with spin–orbit coupling, as our own script fitted them to its levels and r²SCAN's", "program": "The DFT code and BoltzTraP2 26.3.1", "known_error": "In our only tests with gaps over 1 eV in r²SCAN, on three oxides and TiCoSb, whose gaps reach 2.2 eV, it fell short of all 14 measured coefficients, typically by a third."}, "notes": ["BoltzTraP2 interpolated the bands from 426 k-points that symmetry leaves distinct, and misses further points near the edges by about 2 meV.", "Each mass is that of one parabolic band with as many holes and the same conductivity or Seebeck coefficient.", "The values without an axis are for grains of all orientations side by side.", "While one sign of carrier conducts, the coefficient depends on how the relaxation time changes with energy, and not on its length. The second set of values has scattering in proportion to the density of states, which in doped crystals missed measurements by more, nearly always falling short, and sometimes had the wrong sign.", "The highest power factor is sought among the dopings of 10¹⁷ to 10²¹ per cm³ that give the coefficient the carriers' own sign, and leave the Fermi level within 0.5 eV of the gap.", "Doping only moves the Fermi level in the static crystal's bands, which is crude at 10²¹ per cm³. Phonon drag and polarons are left out, and whether the crystal can be so doped or so heated isn't calculated.", "The remaining notes are on the crystal's structure and ground state.", "The gap in r²SCAN is typically 20 to 30% too narrow, by our tests."], "caution": "Some of these results are doubtful; see the notes after them.", "structure": {"cell": {"a": 8.559, "c": 5.949}, "sites": [["Zn", "4d", 0, 0.5, 0.25], ["Sb", "8h", 0.1633, 0.1782, 0], ["O", "8g", 0.1806, 0.6806, 0.25], ["O", "8h", 0.138, 0.4043, 0]], "relaxed_in": "r²SCAN", "starting_structure": "a measured one from the Crystallography Open Database"}, "values": {"seebeck_coefficient_microvolt_per_K": null}, "ground_state": {"method": "r²SCAN", "program": "dft", "energy_above_hull_meV_per_atom": 0, "magnetic_order": "none"}, "notes_on_the_results": {"notes": ["The fit to HSE06's levels misses by more than our check allows. So the figures are only a guide, and aren't counted as this crystal's values.", "The bands are r²SCAN's, corrected by a fit to HSE06's own levels at 59 k-points. Near the edges the fit misses a point that is left out of it by about 56 meV, on average.", "The bands have a gap of 3.61 eV, against a gap of 3.02 eV in r²SCAN with spin–orbit coupling.", "Within 0.3 eV of their top, the valence bands have maxima at M (one valley, shared by 2 bands) and at R (2 valleys, 0.27 eV lower). Near the valence band's top the fit misses one of HSE06's own levels by 251 meV, so a valley there may be only the fit's, and the holes' masses and coefficients may be well off. Valleys with a barrier of under 15 meV between them count as one.", "The remaining notes are on the crystal's structure and ground state.", "Learned potentials relaxed some other structures of this formula and put them higher, and DFT didn't calculate them, so one may still be lower."]}, "run_times": {"this_property": ["r²SCAN+SOC single point with band energies, 13 runs (28 atoms, 24 k-points): from 17 s (bands at 5 k-points) to 75 s (bands at 46 k-points) on 16 vCPUs (AMD EPYC), summing to 10 min.", "Gaussian-process model of a hybrid's correction to the bands, 5 runs: 1 to 5 s each on 4 vCPUs (AMD EPYC), summing to 15 s.", "HSE06+SOC single point with band energies, 9 runs (28 atoms, 8 k-points, bands at 6 k-points, light settings): 80 s to 1.7 min each on 32 vCPUs (AMD EPYC), summing to 13 min.", "BoltzTraP2, band interpolation and Boltzmann transport (28 atoms, 16 bands, 426 irreducible k-points): 8 s on 4 vCPUs (AMD EPYC).", "BoltzTraP2, band interpolation and search for valleys (28 atoms, 16 bands, 426 irreducible k-points): 6 s on 4 vCPUs (AMD EPYC).", "Together these used 10 vCPU-hours."]}}